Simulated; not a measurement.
{"formula": "Sr2CuZnO2Se2", "space_group": "P3m1", "property": "a calculation that gave no result", "of": {"calculation": "the electrons' response", "settings": {"functional": "hse06"}}, "method": {"name": "the electrons' response in HSE06, for the crystal as relaxed in r²SCAN", "program": "dft"}, "notes": ["The remaining notes are on the crystal's structure and ground state.", "r²SCAN binds monovalent Cu in oxides too weakly against divalent Cu and the metal, by about 0.1 eV for each Cu atom in our test against measurement. So it makes Cu₂O unstable against CuO and Cu, though the real one is stable."], "caution": "The crystal's structure or ground state is in some doubt; see the notes after the results.", "structure": {"cell": {"a": 4.001, "c": 11.68}, "sites": [["Sr", "1a", 0, 0, 0], ["Sr", "1b", "1/3", "2/3", 0.4915], ["Cu", "1c", "2/3", "1/3", 0.219], ["Zn", "1c", "2/3", "1/3", 0.7139], ["O", "1c", "2/3", "1/3", 0.057], ["O", "1c", "2/3", "1/3", 0.5519], ["Se", "1a", 0, 0, 0.2851], ["Se", "1b", "1/3", "2/3", 0.7942]], "relaxed_in": "r²SCAN", "starting_structure": "a calculated one from the Open Quantum Materials Database"}, "ground_state": {"method": "r²SCAN", "program": "dft", "energy_above_hull_meV_per_atom": 53, "magnetic_order": "ferromagnetic", "kind_of_order_is_decided_in_this_method": false}, "notes_on_the_results": {"notes": ["The electrons, or their response, did not reach self-consistency.", "The remaining notes are on the crystal's structure and ground state.", "The magnetic order is undecided, since the lowest states are too close to rank with confidence. DFT often gives a metal weak moments that the real one lacks, so this one's may not be real."]}, "run_times": {"this_calculation": ["HSE06 single point (8 atoms, 72 k-points, spin-polarised): 59 s on 16 vCPUs (Intel Xeon).", "HSE06 DFPT permittivity and Born charges with their ground state, stopped by an error, 2 runs (8 atoms, 72 k-points, spin-polarised): 38 to 45 s each on 32 vCPUs (Intel Xeon).", "Together these used 60 vCPU-minutes."]}}